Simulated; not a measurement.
{"formula": "Fe2CoSnC", "space_group": "Cmmm", "property": "plasma frequency and Fermi velocity", "method": {"name": "r²SCAN", "program": "The DFT code and BoltzTraP2 26.3.1", "known_error": "In our tests on 28 metals, its plasma frequencies missed the measured ones by 13% in the median and were mostly too high, most of all in the magnets Fe and FeSn, at 1.7 and 2.6 times the measured."}, "notes": ["BoltzTraP2 interpolated the bands from 729 irreducible k-points. The sums over the Fermi surface are at 300 K, without spin–orbit coupling. The plasma frequency is Drude's, unscreened. All electrons are taken to have one mean free path λ, which isn't calculated. Correlations that make electrons heavier are left out.", "These are the figures of the magnetic order that is given, and can change much with that order.", "The remaining notes are on the crystal's structure and ground state.", "r²SCAN puts the magnetic metals Cr, Fe and Co too low in energy beside many of their compounds, so one that has been made can seem unstable, most of all where that element is among its competing phases. r²SCAN puts grey tin, the reference for Sn, about 0.1 eV per atom too far below white tin, the metal (against the real difference in Mehl et al., arXiv:2010.07168). So a metal's formation energy can be about 0.1 eV too high for each Sn atom, as our fit to measured intermetallics also finds, with a wide scatter. That changes its energy above the hull only where elemental Sn is a competing phase.", "r²SCAN can give a metal moments that are too large, or that the real one lacks, and can choose the wrong order."], "structure": {"cell": {"a": 5.32, "b": 5.695, "c": 3.89}, "sites": [["Fe", "4e", 0.25, 0.25, 0], ["Co", "2c", 0.5, 0, 0.5], ["Sn", "2d", 0, 0, 0.5], ["C", "2b", 0.5, 0, 0]], "relaxed_in": "r²SCAN", "starting_structure": "a calculated one from the Alexandria database"}, "values": {"plasma_frequency_eV": 2.44, "rms_fermi_velocity_1e5_m_per_s": 2.53, "resistivity_times_mean_free_path_1e-16_ohm_m2": 21.5, "lowest_plasma_frequency_eV": 2.05, "highest_plasma_frequency_eV": 2.86, "resistivity_times_mean_free_path_along_best_axis_1e-16_ohm_m2": 16.2, "resistivity_times_mean_free_path_along_worst_axis_1e-16_ohm_m2": 28.5}, "ground_state": {"method": "r²SCAN", "program": "dft", "energy_above_hull_meV_per_atom": 265, "magnetic_order": "antiferromagnetic"}, "notes_on_the_results": {"notes": ["The plasma frequency is 2.86 eV along c, 2.34 along a and 2.05 along b, with a root mean square of 2.44. On their own k-mesh, these sums have 0.42 states per eV and atom at the Fermi level.", "The resistivity times λ is 16.2 × 10⁻¹⁶ Ω m² along c, 23.2 along a and 28.5 along b, with a harmonic mean of 21.5.", "The remaining notes are on the crystal's structure and ground state.", "The crystal's relaxation began in space group P4/mmm with 5 atoms in the primitive cell, and didn't keep that symmetry."]}, "run_times": {"this_property": ["r²SCAN single point with band energies, 5 runs (10 atoms, 800 k-points, spin-polarised): from 31 s (bands at 106 k-points) to 48 s (bands at 729 k-points) on 16 vCPUs (Intel Xeon), summing to 3.1 min.", "BoltzTraP2, band interpolation and Boltzmann transport, 3 runs (10 atoms, 10 bands): from 5 s (106 irreducible k-points) to 7 s (729 irreducible k-points) on 4 vCPUs (AMD EPYC), summing to 17 s.", "Together these used 51 vCPU-minutes."]}}